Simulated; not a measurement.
{"material": "amorphous LuScO₃ on GaN", "family": "amorphous insulators on GaN and silicon carbide", "design": {"channel": "GaN", "host": "Lu", "guest": "Sc", "share": 0.5, "nitrogen": 0}, "what": "one periodic stack of amorphous LuScO₃ and GaN(0001), with two interfaces", "formula": "Ga120Lu22Sc22H18N120O75", "method": "Quenched from the melt with the learned potential PET-MAD, and partly relaxed in r²SCAN with the channel's inner planes held. The barriers use this stack's line-up, HSE06 edges for the channel, and dielectric-dependent PBE0 edges for the vibrating glass. The channel is two mirrored halves, whose backs are capped with hydrogen and face each other across a gap.", "check_against_measurements": {"summary": "Barriers for holes were compared with 18 photoemission values from three groups, mostly of simple oxides on GaN. A change of insulator within one group's values was 0.63 eV off, against 1.03 eV for predicting no change, but among the metal oxides alone it was hardly better than predicting no change. Barriers for electrons failed the same check (1.6 eV off, no better than no change), and oxynitrides, the interface's own dipole and the other properties are unchecked.", "properties": {"barrier for holes": {"bar": "missed, with an error in a change of 0.63 eV, where 0.5 was allowed and predicting no change gives 1.03", "least_change_taken_as_resolved": "0.65 eV"}}, "failed": {"barrier for electrons": "an error in a change of 1.63 eV, against a bar of 0.50 and 1.60 for predicting no change"}}, "caveats": ["The hybrid's gaps of these glasses can miss those of real films by about 2 eV either way. Silica's is 9.9 eV against a measured 8.9 (Afanas'ev and Stesmans, 2000), and MgO's barriers on GaN are 2.3 eV for holes and 0.1 for electrons, against a measured 1.2 and 2.8 (Supardan and colleagues, 2019)."], "caution": "Some of these results are doubtful; see the notes after them.", "quench_ps": 13.8, "barriers_ev": {"electrons": 1.613, "holes": 1.042}, "r2scan_gap_at_one_k_point_ev": 2.238, "largest_force_left_ev_angstrom": 0.215, "structure_from_learned_potential": {"lattice_angstrom": [[9.567, 5.524, 0.0], [-9.567, 5.524, 0.0], [0.0, 0.0, 44.987]], "sites_fractional": [["Ga", 0.9956, 0.4944, 0.6227], ["Ga", 0.1632, 0.8317, 0.6234], ["Ga", 0.998, 0.9984, 0.6249], ["Ga", 0.1684, 0.3316, 0.6236], ["Ga", 0.3325, 0.6657, 0.6233], ["Ga", 0.3309, 0.1652, 0.6246], ["Ga", 0.4973, 0.4982, 0.6248], ["Ga", 0.6628, 0.8303, 0.6236], ["Ga", 0.497, 0.9997, 0.6226], ["Ga", 0.6648, 0.3316, 0.624], ["Ga", 0.8324, 0.6683, 0.6247], ["Ga", 0.8294, 0.1625, 0.6213], ["N", 0.1638, 0.664, 0.6098], ["N", 0.3296, 0.9988, 0.6095], ["N", 0.1649, 0.164, 0.6098], ["N", 0.3327, 0.4991, 0.6096], ["N", 0.4979, 0.8327, 0.6093], ["N", 0.4969, 0.3321, 0.6101], ["N", 0.663, 0.664, 0.6099], ["N", 0.8308, 0.9952, 0.6094], ["N", 0.6647, 0.1668, 0.6086], ["N", 0.8315, 0.4998, 0.6101], ["N", 0.9978, 0.8322, 0.6095], ["N", 0.0, 0.3301, 0.6092], ["Ga", 0.1665, 0.6666, 0.5661], ["Ga", 0.3327, 0.0001, 0.566], ["Ga", 0.1664, 0.1659, 0.5663], ["Ga", 0.3336, 0.4998, 0.5661], ["Ga", 0.5001, 0.8333, 0.5658], ["Ga", 0.4994, 0.3332, 0.5664], ["Ga", 0.6661, 0.6661, 0.5663], ["Ga", 0.8333, 0.9988, 0.5659], ["Ga", 0.6663, 0.1671, 0.5655], ["Ga", 0.8329, 0.5002, 0.5663], ["Ga", 0.9996, 0.8332, 0.5662], ["Ga", 0.0006, 0.3331, 0.5657], ["N", 0.0, 0.5, 0.5517], ["N", 0.1667, 0.8333, 0.5517], ["N", 0.0, 0.0, 0.5517], ["N", 0.1667, 0.3333, 0.5517], ["N", 0.3333, 0.6667, 0.5517], ["N", 0.3333, 0.1667, 0.5517], ["N", 0.5, 0.5, 0.5517], ["N", 0.6667, 0.8333, 0.5517], ["N", 0.5, 0.0, 0.5517], ["N", 0.6667, 0.3333, 0.5517], ["N", 0.8333, 0.6667, 0.5517], ["N", 0.8333, 0.1667, 0.5517], ["Ga", 0.0, 0.5, 0.5082], ["Ga", 0.1667, 0.8333, 0.5082], ["Ga", 0.0, 0.0, 0.5082], ["Ga", 0.1667, 0.3333, 0.5082], ["Ga", 0.3333, 0.6667, 0.5082], ["Ga", 0.3333, 0.1667, 0.5082], ["Ga", 0.5, 0.5, 0.5082], ["Ga", 0.6667, 0.8333, 0.5082], ["Ga", 0.5, 0.0, 0.5082], ["Ga", 0.6667, 0.3333, 0.5082], ["Ga", 0.8333, 0.6667, 0.5082], ["Ga", 0.8333, 0.1667, 0.5082], ["N", 0.1667, 0.6667, 0.494], ["N", 0.3333, 1.0, 0.494], ["N", 0.1667, 0.1667, 0.494], ["N", 0.3333, 0.5, 0.494], ["N", 0.5, 0.8333, 0.494], ["N", 0.5, 0.3333, 0.494], ["N", 0.6667, 0.6667, 0.494], ["N", 0.8333, 1.0, 0.494], ["N", 0.6667, 0.1667, 0.494], ["N", 0.8333, 0.5, 0.494], ["N", 0.0, 0.8333, 0.494], ["N", 1.0, 0.3333, 0.494], ["Ga", 0.1667, 0.6667, 0.4505], ["Ga", 0.3333, 1.0, 0.4505], ["Ga", 0.1667, 0.1667, 0.4505], ["Ga", 0.3333, 0.5, 0.4505], ["Ga", 0.5, 0.8333, 0.4505], ["Ga", 0.5, 0.3333, 0.4505], ["Ga", 0.6667, 0.6667, 0.4505], ["Ga", 0.8333, 1.0, 0.4505], ["Ga", 0.6667, 0.1667, 0.4505], ["Ga", 0.8333, 0.5, 0.4505], ["Ga", 0.0, 0.8333, 0.4505], ["Ga", 1.0, 0.3333, 0.4505], ["N", 0.0, 0.5, 0.4363], ["N", 0.1667, 0.8333, 0.4363], ["N", 0.0, 0.0, 0.4363], ["N", 0.1667, 0.3333, 0.4363], ["N", 0.3333, 0.6667, 0.4363], ["N", 0.3333, 0.1667, 0.4363], ["N", 0.5, 0.5, 0.4363], ["N", 0.6667, 0.8333, 0.4363], ["N", 0.5, 0.0, 0.4363], ["N", 0.6667, 0.3333, 0.4363], ["N", 0.8333, 0.6667, 0.4363], ["N", 0.8333, 0.1667, 0.4363], ["Ga", 0.0, 0.5, 0.3928], ["Ga", 0.1667, 0.8333, 0.3928], ["Ga", 0.0, 0.0, 0.3928], ["Ga", 0.1667, 0.3333, 0.3928], ["Ga", 0.3333, 0.6667, 0.3928], ["Ga", 0.3333, 0.1667, 0.3928], ["Ga", 0.5, 0.5, 0.3928], ["Ga", 0.6667, 0.8333, 0.3928], ["Ga", 0.5, 0.0, 0.3928], ["Ga", 0.6667, 0.3333, 0.3928], ["Ga", 0.8333, 0.6667, 0.3928], ["Ga", 0.8333, 0.1667, 0.3928], ["N", 0.1667, 0.6667, 0.3785], ["N", 0.3333, 1.0, 0.3785], ["N", 0.1667, 0.1667, 0.3785], ["N", 0.3333, 0.5, 0.3785], ["N", 0.5, 0.8333, 0.3785], ["N", 0.5, 0.3333, 0.3785], ["N", 0.6667, 0.6667, 0.3785], ["N", 0.8333, 1.0, 0.3785], ["N", 0.6667, 0.1667, 0.3785], ["N", 0.8333, 0.5, 0.3785], ["N", 0.0, 0.8333, 0.3785], ["N", 1.0, 0.3333, 0.3785], ["H", 0.3333, 1.0, 0.3559], ["H", 0.1667, 0.1667, 0.3559], ["H", 0.3333, 0.5, 0.3559], ["H", 0.5, 0.8333, 0.3559], ["H", 0.6667, 0.6667, 0.3559], ["H", 0.6667, 0.1667, 0.3559], ["H", 0.8333, 0.5, 0.3559], ["H", 0.0, 0.8333, 0.3559], ["H", 1.0, 0.3333, 0.3559], ["Ga", 0.0069, 0.503, 0.002], ["Ga", 0.1739, 0.839, 0.0017], ["Ga", 0.0047, 0.0069, 0.0009], ["Ga", 0.1735, 0.34, 0.0005], ["Ga", 0.3397, 0.6711, 0.0011], ["Ga", 0.3409, 0.1723, 0.9995], ["Ga", 0.5058, 0.5047, 0.9993], ["Ga", 0.6717, 0.8375, 0.9993], ["Ga", 0.5022, 0.004, 0.9991], ["Ga", 0.6668, 0.3348, 0.0003], ["Ga", 0.8361, 0.6713, 0.0018], ["Ga", 0.8374, 0.1697, 0.0009], ["N", 0.1721, 0.6712, 0.0151], ["N", 0.3389, 0.0062, 0.0145], ["N", 0.1741, 0.1729, 0.0141], ["N", 0.3399, 0.5045, 0.0146], ["N", 0.5055, 0.8392, 0.0139], ["N", 0.503, 0.3385, 0.0145], ["N", 0.6691, 0.6707, 0.0144], ["N", 0.8366, 0.0025, 0.0147], ["N", 0.6692, 0.1697, 0.0141], ["N", 0.8371, 0.5027, 0.014], ["N", 0.0049, 0.8378, 0.0144], ["N", 0.0047, 0.3354, 0.0148], ["Ga", 0.1676, 0.6673, 0.0583], ["Ga", 0.3347, 0.0014, 0.0579], ["Ga", 0.1681, 0.1676, 0.0576], ["Ga", 0.3344, 0.5004, 0.0578], ["Ga", 0.5011, 0.8345, 0.0574], ["Ga", 0.5001, 0.3341, 0.0577], ["Ga", 0.6663, 0.6671, 0.0578], ["Ga", 0.8335, 0.9999, 0.0579], ["Ga", 0.6667, 0.1668, 0.0575], ["Ga", 0.8334, 0.4999, 0.0578], ["Ga", 0.0007, 0.8341, 0.058], ["Ga", 0.0006, 0.3331, 0.0581], ["N", 0.0, 0.5, 0.072], ["N", 0.1667, 0.8333, 0.072], ["N", 0.0, 0.0, 0.072], ["N", 0.1667, 0.3333, 0.072], ["N", 0.3333, 0.6667, 0.072], ["N", 0.3333, 0.1667, 0.072], ["N", 0.5, 0.5, 0.072], ["N", 0.6667, 0.8333, 0.072], ["N", 0.5, 0.0, 0.072], ["N", 0.6667, 0.3333, 0.072], ["N", 0.8333, 0.6667, 0.072], ["N", 0.8333, 0.1667, 0.072], ["Ga", 0.0, 0.5, 0.1155], ["Ga", 0.1667, 0.8333, 0.1155], ["Ga", 0.0, 0.0, 0.1155], ["Ga", 0.1667, 0.3333, 0.1155], ["Ga", 0.3333, 0.6667, 0.1155], ["Ga", 0.3333, 0.1667, 0.1155], ["Ga", 0.5, 0.5, 0.1155], ["Ga", 0.6667, 0.8333, 0.1155], ["Ga", 0.5, 0.0, 0.1155], ["Ga", 0.6667, 0.3333, 0.1155], ["Ga", 0.8333, 0.6667, 0.1155], ["Ga", 0.8333, 0.1667, 0.1155], ["N", 0.1667, 0.6667, 0.1297], ["N", 0.3333, 1.0, 0.1297], ["N", 0.1667, 0.1667, 0.1297], ["N", 0.3333, 0.5, 0.1297], ["N", 0.5, 0.8333, 0.1297], ["N", 0.5, 0.3333, 0.1297], ["N", 0.6667, 0.6667, 0.1297], ["N", 0.8333, 1.0, 0.1297], ["N", 0.6667, 0.1667, 0.1297], ["N", 0.8333, 0.5, 0.1297], ["N", 0.0, 0.8333, 0.1297], ["N", 1.0, 0.3333, 0.1297], ["Ga", 0.1667, 0.6667, 0.1732], ["Ga", 0.3333, 1.0, 0.1732], ["Ga", 0.1667, 0.1667, 0.1732], ["Ga", 0.3333, 0.5, 0.1732], ["Ga", 0.5, 0.8333, 0.1732], ["Ga", 0.5, 0.3333, 0.1732], ["Ga", 0.6667, 0.6667, 0.1732], ["Ga", 0.8333, 1.0, 0.1732], ["Ga", 0.6667, 0.1667, 0.1732], ["Ga", 0.8333, 0.5, 0.1732], ["Ga", 0.0, 0.8333, 0.1732], ["Ga", 1.0, 0.3333, 0.1732], ["N", 0.0, 0.5, 0.1874], ["N", 0.1667, 0.8333, 0.1874], ["N", 0.0, 0.0, 0.1874], ["N", 0.1667, 0.3333, 0.1874], ["N", 0.3333, 0.6667, 0.1874], ["N", 0.3333, 0.1667, 0.1874], ["N", 0.5, 0.5, 0.1874], ["N", 0.6667, 0.8333, 0.1874], ["N", 0.5, 0.0, 0.1874], ["N", 0.6667, 0.3333, 0.1874], ["N", 0.8333, 0.6667, 0.1874], ["N", 0.8333, 0.1667, 0.1874], ["Ga", 0.0, 0.5, 0.2309], ["Ga", 0.1667, 0.8333, 0.2309], ["Ga", 0.0, 0.0, 0.2309], ["Ga", 0.1667, 0.3333, 0.2309], ["Ga", 0.3333, 0.6667, 0.2309], ["Ga", 0.3333, 0.1667, 0.2309], ["Ga", 0.5, 0.5, 0.2309], ["Ga", 0.6667, 0.8333, 0.2309], ["Ga", 0.5, 0.0, 0.2309], ["Ga", 0.6667, 0.3333, 0.2309], ["Ga", 0.8333, 0.6667, 0.2309], ["Ga", 0.8333, 0.1667, 0.2309], ["N", 0.1667, 0.6667, 0.2452], ["N", 0.3333, 1.0, 0.2452], ["N", 0.1667, 0.1667, 0.2452], ["N", 0.3333, 0.5, 0.2452], ["N", 0.5, 0.8333, 0.2452], ["N", 0.5, 0.3333, 0.2452], ["N", 0.6667, 0.6667, 0.2452], ["N", 0.8333, 1.0, 0.2452], ["N", 0.6667, 0.1667, 0.2452], ["N", 0.8333, 0.5, 0.2452], ["N", 0.0, 0.8333, 0.2452], ["N", 1.0, 0.3333, 0.2452], ["H", 0.3333, 1.0, 0.2678], ["H", 0.1667, 0.1667, 0.2678], ["H", 0.3333, 0.5, 0.2678], ["H", 0.5, 0.8333, 0.2678], ["H", 0.6667, 0.6667, 0.2678], ["H", 0.6667, 0.1667, 0.2678], ["H", 0.8333, 0.5, 0.2678], ["H", 0.0, 0.8333, 0.2678], ["H", 1.0, 0.3333, 0.2678], ["Sc", 0.266, 0.5306, 0.8114], ["Lu", 0.1891, 0.1831, 0.935], ["O", 0.5126, 0.8337, 0.7195], ["O", 0.0549, 0.7766, 0.7843], ["O", 0.4856, 0.4973, 0.667], ["O", 0.3065, 0.8242, 0.9062], ["Sc", 0.1781, 0.465, 0.7473], ["O", 0.6807, 0.8455, 0.9579], ["O", 0.5507, 0.286, 0.7783], ["O", 0.48, 0.1881, 0.9024], ["O", 0.461, 0.9728, 0.7764], ["O", 0.1855, 0.3524, 0.959], ["Sc", 0.3639, 0.5355, 0.9328], ["Lu", 0.5285, 0.5933, 0.8624], ["Sc", 0.4378, 0.2041, 0.8594], ["O", 0.8577, 0.3609, 0.9108], ["O", 0.8176, 0.4995, 0.7869], ["O", 0.8893, 0.9583, 0.8427], ["Lu", 0.7635, 0.8241, 0.8077], ["Lu", 0.6948, 0.0157, 0.7569], ["O", 0.0171, 0.6701, 0.912], ["Lu", 0.3425, 0.823, 0.7419], ["O", 0.0765, 0.4634, 0.7905], ["Sc", 0.586, 0.1511, 0.8065], ["O", 0.2458, 0.0976, 0.7866], ["O", 0.6937, 0.5225, 0.9072], ["Lu", 0.6612, 0.01, 0.6887], ["Sc", 0.2807, 0.2702, 0.8087], ["Lu", 0.1555, 0.9782, 0.6926], ["O", 0.3544, 0.5009, 0.7225], ["Sc", 0.0222, 0.1179, 0.743], ["O", 0.4982, 0.3202, 0.7156], ["Lu", 0.3702, 0.1599, 0.7491], ["O", 0.8256, 0.5347, 0.7255], ["O", 0.6388, 0.3061, 0.8385], ["O", 0.061, 0.1993, 0.8993], ["O", 0.3152, 0.5663, 0.8562], ["O", 0.3496, 0.3686, 0.9066], ["O", 0.7245, 0.6294, 0.8389], ["Sc", 0.5207, 0.6272, 0.7581], ["O", 0.4291, 0.4795, 0.7927], ["O", 0.1811, 0.0102, 0.9109], ["O", 0.1807, 0.51, 0.9075], ["O", 0.886, 0.0328, 0.7789], ["Lu", 0.7322, 0.3441, 0.7499], ["O", 0.0232, 0.3022, 0.725], ["O", 0.1481, 0.2809, 0.7732], ["O", 0.3348, 0.663, 0.9602], ["O", 0.0185, 0.504, 0.9607], ["O", 0.9813, 0.8705, 0.7263], ["Lu", 0.8262, 0.8431, 0.6934], ["Lu", 0.9603, 0.2338, 0.8028], ["O", 0.6577, 0.3508, 0.9598], ["Lu", 0.0103, 0.5957, 0.8083], ["O", 0.329, 0.164, 0.6667], ["O", 0.229, 0.1216, 0.8458], ["Lu", 0.2103, 0.9352, 0.8172], ["Sc", 0.187, 0.6797, 0.9378], ["Sc", 0.5208, 0.3502, 0.9302], ["O", 0.6912, 0.0598, 0.8982], ["O", 0.3429, 0.6551, 0.7734], ["Sc", 0.6887, 0.6981, 0.9314], ["Sc", 0.8908, 0.6933, 0.7544], ["O", 0.8307, 0.1579, 0.6623], ["Lu", 0.0507, 0.0036, 0.8726], ["O", 0.0705, 0.8223, 0.8544], ["Sc", 0.4818, 0.6648, 0.6912], ["O", 0.6427, 0.1528, 0.7206], ["Lu", 0.1919, 0.6786, 0.8714], ["Lu", 0.0175, 0.848, 0.9371], ["O", 0.9637, 0.5325, 0.8548], ["Lu", 0.8763, 0.6634, 0.8738], ["Sc", 0.3615, 0.0083, 0.9272], ["O", 0.6487, 0.8278, 0.6655], ["O", 0.3609, 0.1826, 0.9576], ["Sc", 0.1566, 0.6536, 0.6815], ["O", 0.332, 0.9943, 0.7195], ["O", 0.1573, 0.8195, 0.6649], ["O", 0.1706, 0.6306, 0.7245], ["O", 0.5844, 0.7796, 0.8387], ["O", 0.8371, 0.6811, 0.9603], ["O", 0.0265, 0.0199, 0.9606], ["Lu", 0.9991, 0.3213, 0.932], ["O", 0.8184, 0.6766, 0.6652], ["O", 0.6479, 0.0163, 0.8179], ["Sc", 0.6314, 0.4707, 0.8067], ["O", 0.5045, 0.0085, 0.9576], ["O", 0.329, 0.6648, 0.6648], ["O", 0.8671, 0.8217, 0.9026], ["O", 0.6049, 0.8172, 0.7785], ["O", 0.6425, 0.6652, 0.7166], ["O", 0.0041, 0.4788, 0.6644], ["Sc", 0.472, 0.8384, 0.8083], ["Sc", 0.996, 0.3062, 0.6819], ["O", 0.6511, 0.3308, 0.6648], ["O", 0.4452, 0.3816, 0.8432], ["O", 0.1577, 0.3273, 0.831], ["O", 0.822, 0.0147, 0.7195], ["O", 0.9987, 0.9876, 0.6657], ["O", 0.4194, 0.041, 0.8346], ["O", 0.8384, 0.1669, 0.96], ["O", 0.505, 0.0185, 0.6631], ["O", 0.5285, 0.6667, 0.9065], ["O", 0.205, 0.1646, 0.7211], ["Lu", 0.8006, 0.323, 0.8674], ["O", 0.2494, 0.7285, 0.8244], ["Sc", 0.3256, 0.3321, 0.6932], ["Sc", 0.2078, 0.3677, 0.8748], ["Lu", 0.7317, 0.9967, 0.8582], ["O", 0.1906, 0.8441, 0.9602], ["O", 0.71, 0.6528, 0.7767], ["Sc", 0.6718, 0.0118, 0.9391], ["Sc", 0.5039, 0.1674, 0.6881], ["Lu", 0.8421, 0.5017, 0.9382], ["O", 0.7755, 0.218, 0.7786], ["Lu", 0.6768, 0.5062, 0.6916], ["O", 0.1715, 0.3254, 0.6653], ["O", 0.8756, 0.214, 0.8463], ["O", 0.5159, 0.5173, 0.9573]]}, "structure_after_r2scan": {"lattice_angstrom": [[9.567, 5.524, 0.0], [-9.567, 5.524, 0.0], [0.0, 0.0, 44.987]], "sites_fractional": [["Ga", 0.9924, 0.491, 0.6223], ["Ga", 0.16, 0.8297, 0.623], ["Ga", 0.9943, 0.9954, 0.6247], ["Ga", 0.166, 0.3289, 0.6239], ["Ga", 0.3293, 0.6633, 0.6231], ["Ga", 0.328, 0.1631, 0.6248], ["Ga", 0.4939, 0.4951, 0.6252], ["Ga", 0.6596, 0.8276, 0.6235], ["Ga", 0.4946, 0.998, 0.6224], ["Ga", 0.6614, 0.3287, 0.6244], ["Ga", 0.8289, 0.6654, 0.6248], ["Ga", 0.8259, 0.1595, 0.6214], ["N", 0.1608, 0.6616, 0.6096], ["N", 0.327, 0.9972, 0.6095], ["N", 0.1622, 0.1616, 0.6098], ["N", 0.3299, 0.4967, 0.6096], ["N", 0.495, 0.8306, 0.6092], ["N", 0.4942, 0.3297, 0.6101], ["N", 0.6596, 0.6612, 0.6099], ["N", 0.8275, 0.9927, 0.6092], ["N", 0.6624, 0.1651, 0.6085], ["N", 0.8283, 0.497, 0.6101], ["N", 0.9944, 0.8297, 0.6092], ["N", 0.9975, 0.3267, 0.6092], ["Ga", 0.1662, 0.6664, 0.566], ["Ga", 0.3324, 0.0002, 0.5661], ["Ga", 0.1662, 0.1657, 0.5664], ["Ga", 0.3333, 0.4994, 0.5662], ["Ga", 0.4998, 0.8332, 0.5659], ["Ga", 0.4991, 0.333, 0.5666], ["Ga", 0.6656, 0.6657, 0.5665], ["Ga", 0.8329, 0.9985, 0.566], ["Ga", 0.6662, 0.1671, 0.5656], ["Ga", 0.8323, 0.4999, 0.5664], ["Ga", 0.9989, 0.8329, 0.5662], ["Ga", 0.0004, 0.3326, 0.5658], ["N", 0.0, 0.5, 0.5517], ["N", 0.1667, 0.8333, 0.5517], ["N", 0.0, 0.0, 0.5517], ["N", 0.1667, 0.3333, 0.5517], ["N", 0.3333, 0.6667, 0.5517], ["N", 0.3333, 0.1667, 0.5517], ["N", 0.5, 0.5, 0.5517], ["N", 0.6667, 0.8333, 0.5517], ["N", 0.5, 0.0, 0.5517], ["N", 0.6667, 0.3333, 0.5517], ["N", 0.8333, 0.6667, 0.5517], ["N", 0.8333, 0.1667, 0.5517], ["Ga", 0.0, 0.5, 0.5082], ["Ga", 0.1667, 0.8333, 0.5082], ["Ga", 0.0, 0.0, 0.5082], ["Ga", 0.1667, 0.3333, 0.5082], ["Ga", 0.3333, 0.6667, 0.5082], ["Ga", 0.3333, 0.1667, 0.5082], ["Ga", 0.5, 0.5, 0.5082], ["Ga", 0.6667, 0.8333, 0.5082], ["Ga", 0.5, 0.0, 0.5082], ["Ga", 0.6667, 0.3333, 0.5082], ["Ga", 0.8333, 0.6667, 0.5082], ["Ga", 0.8333, 0.1667, 0.5082], ["N", 0.1667, 0.6667, 0.494], ["N", 0.3333, 1.0, 0.494], ["N", 0.1667, 0.1667, 0.494], ["N", 0.3333, 0.5, 0.494], ["N", 0.5, 0.8333, 0.494], ["N", 0.5, 0.3333, 0.494], ["N", 0.6667, 0.6667, 0.494], ["N", 0.8333, 1.0, 0.494], ["N", 0.6667, 0.1667, 0.494], ["N", 0.8333, 0.5, 0.494], ["N", 0.0, 0.8333, 0.494], ["N", 1.0, 0.3333, 0.494], ["Ga", 0.1667, 0.6667, 0.4505], ["Ga", 0.3333, 1.0, 0.4505], ["Ga", 0.1667, 0.1667, 0.4505], ["Ga", 0.3333, 0.5, 0.4505], ["Ga", 0.5, 0.8333, 0.4505], ["Ga", 0.5, 0.3333, 0.4505], ["Ga", 0.6667, 0.6667, 0.4505], ["Ga", 0.8333, 1.0, 0.4505], ["Ga", 0.6667, 0.1667, 0.4505], ["Ga", 0.8333, 0.5, 0.4505], ["Ga", 0.0, 0.8333, 0.4505], ["Ga", 1.0, 0.3333, 0.4505], ["N", 0.0, 0.5, 0.4363], ["N", 0.1667, 0.8333, 0.4363], ["N", 0.0, 0.0, 0.4363], ["N", 0.1667, 0.3333, 0.4363], ["N", 0.3333, 0.6667, 0.4363], ["N", 0.3333, 0.1667, 0.4363], ["N", 0.5, 0.5, 0.4363], ["N", 0.6667, 0.8333, 0.4363], ["N", 0.5, 0.0, 0.4363], ["N", 0.6667, 0.3333, 0.4363], ["N", 0.8333, 0.6667, 0.4363], ["N", 0.8333, 0.1667, 0.4363], ["Ga", 0.0, 0.5, 0.3928], ["Ga", 0.1667, 0.8333, 0.3928], ["Ga", 0.0, 0.0, 0.3928], ["Ga", 0.1667, 0.3333, 0.3928], ["Ga", 0.3333, 0.6667, 0.3928], ["Ga", 0.3333, 0.1667, 0.3928], ["Ga", 0.5, 0.5, 0.3928], ["Ga", 0.6667, 0.8333, 0.3928], ["Ga", 0.5, 0.0, 0.3928], ["Ga", 0.6667, 0.3333, 0.3928], ["Ga", 0.8333, 0.6667, 0.3928], ["Ga", 0.8333, 0.1667, 0.3928], ["N", 0.1667, 0.6667, 0.3785], ["N", 0.3333, 1.0, 0.3785], ["N", 0.1667, 0.1667, 0.3785], ["N", 0.3333, 0.5, 0.3785], ["N", 0.5, 0.8333, 0.3785], ["N", 0.5, 0.3333, 0.3785], ["N", 0.6667, 0.6667, 0.3785], ["N", 0.8333, 1.0, 0.3785], ["N", 0.6667, 0.1667, 0.3785], ["N", 0.8333, 0.5, 0.3785], ["N", 0.0, 0.8333, 0.3785], ["N", 1.0, 0.3333, 0.3785], ["H", 0.3333, 1.0, 0.3559], ["H", 0.1667, 0.1667, 0.3559], ["H", 0.3333, 0.5, 0.3559], ["H", 0.5, 0.8333, 0.3559], ["H", 0.6667, 0.6667, 0.3559], ["H", 0.6667, 0.1667, 0.3559], ["H", 0.8333, 0.5, 0.3559], ["H", 0.0, 0.8333, 0.3559], ["H", 1.0, 0.3333, 0.3559], ["Ga", 0.0077, 0.5036, 0.0018], ["Ga", 0.1745, 0.8399, 0.0009], ["Ga", 0.0053, 0.0058, 0.0003], ["Ga", 0.1737, 0.3395, 0.0003], ["Ga", 0.3405, 0.6715, 0.0011], ["Ga", 0.3412, 0.1717, 0.9989], ["Ga", 0.5067, 0.5053, 0.9994], ["Ga", 0.6724, 0.8378, 0.999], ["Ga", 0.503, 0.0041, 0.9989], ["Ga", 0.6681, 0.3354, 0.0], ["Ga", 0.8377, 0.6725, 0.0011], ["Ga", 0.8382, 0.1702, 0.0], ["N", 0.173, 0.6723, 0.0148], ["N", 0.3398, 0.0063, 0.0142], ["N", 0.1745, 0.1724, 0.0139], ["N", 0.3404, 0.5045, 0.0145], ["N", 0.5068, 0.8397, 0.0138], ["N", 0.5035, 0.3383, 0.0142], ["N", 0.6707, 0.6716, 0.0142], ["N", 0.8376, 0.0033, 0.0142], ["N", 0.6703, 0.1699, 0.0138], ["N", 0.838, 0.5037, 0.0139], ["N", 0.0061, 0.838, 0.0144], ["N", 0.005, 0.3354, 0.0146], ["Ga", 0.1677, 0.6677, 0.058], ["Ga", 0.3347, 0.0014, 0.0576], ["Ga", 0.1682, 0.1676, 0.0573], ["Ga", 0.3344, 0.5003, 0.0577], ["Ga", 0.5014, 0.8347, 0.0573], ["Ga", 0.5, 0.334, 0.0575], ["Ga", 0.6666, 0.6674, 0.0576], ["Ga", 0.8336, 0.0002, 0.0575], ["Ga", 0.6669, 0.1668, 0.0573], ["Ga", 0.8335, 0.5003, 0.0575], ["Ga", 0.0009, 0.8341, 0.0577], ["Ga", 0.0005, 0.333, 0.0579], ["N", 0.0, 0.5, 0.072], ["N", 0.1667, 0.8333, 0.072], ["N", 0.0, 0.0, 0.072], ["N", 0.1667, 0.3333, 0.072], ["N", 0.3333, 0.6667, 0.072], ["N", 0.3333, 0.1667, 0.072], ["N", 0.5, 0.5, 0.072], ["N", 0.6667, 0.8333, 0.072], ["N", 0.5, 0.0, 0.072], ["N", 0.6667, 0.3333, 0.072], ["N", 0.8333, 0.6667, 0.072], ["N", 0.8333, 0.1667, 0.072], ["Ga", 0.0, 0.5, 0.1155], ["Ga", 0.1667, 0.8333, 0.1155], ["Ga", 0.0, 0.0, 0.1155], ["Ga", 0.1667, 0.3333, 0.1155], ["Ga", 0.3333, 0.6667, 0.1155], ["Ga", 0.3333, 0.1667, 0.1155], ["Ga", 0.5, 0.5, 0.1155], ["Ga", 0.6667, 0.8333, 0.1155], ["Ga", 0.5, 0.0, 0.1155], ["Ga", 0.6667, 0.3333, 0.1155], ["Ga", 0.8333, 0.6667, 0.1155], ["Ga", 0.8333, 0.1667, 0.1155], ["N", 0.1667, 0.6667, 0.1297], ["N", 0.3333, 1.0, 0.1297], ["N", 0.1667, 0.1667, 0.1297], ["N", 0.3333, 0.5, 0.1297], ["N", 0.5, 0.8333, 0.1297], ["N", 0.5, 0.3333, 0.1297], ["N", 0.6667, 0.6667, 0.1297], ["N", 0.8333, 1.0, 0.1297], ["N", 0.6667, 0.1667, 0.1297], ["N", 0.8333, 0.5, 0.1297], ["N", 0.0, 0.8333, 0.1297], ["N", 1.0, 0.3333, 0.1297], ["Ga", 0.1667, 0.6667, 0.1732], ["Ga", 0.3333, 1.0, 0.1732], ["Ga", 0.1667, 0.1667, 0.1732], ["Ga", 0.3333, 0.5, 0.1732], ["Ga", 0.5, 0.8333, 0.1732], ["Ga", 0.5, 0.3333, 0.1732], ["Ga", 0.6667, 0.6667, 0.1732], ["Ga", 0.8333, 1.0, 0.1732], ["Ga", 0.6667, 0.1667, 0.1732], ["Ga", 0.8333, 0.5, 0.1732], ["Ga", 0.0, 0.8333, 0.1732], ["Ga", 1.0, 0.3333, 0.1732], ["N", 0.0, 0.5, 0.1874], ["N", 0.1667, 0.8333, 0.1874], ["N", 0.0, 0.0, 0.1874], ["N", 0.1667, 0.3333, 0.1874], ["N", 0.3333, 0.6667, 0.1874], ["N", 0.3333, 0.1667, 0.1874], ["N", 0.5, 0.5, 0.1874], ["N", 0.6667, 0.8333, 0.1874], ["N", 0.5, 0.0, 0.1874], ["N", 0.6667, 0.3333, 0.1874], ["N", 0.8333, 0.6667, 0.1874], ["N", 0.8333, 0.1667, 0.1874], ["Ga", 0.0, 0.5, 0.2309], ["Ga", 0.1667, 0.8333, 0.2309], ["Ga", 0.0, 0.0, 0.2309], ["Ga", 0.1667, 0.3333, 0.2309], ["Ga", 0.3333, 0.6667, 0.2309], ["Ga", 0.3333, 0.1667, 0.2309], ["Ga", 0.5, 0.5, 0.2309], ["Ga", 0.6667, 0.8333, 0.2309], ["Ga", 0.5, 0.0, 0.2309], ["Ga", 0.6667, 0.3333, 0.2309], ["Ga", 0.8333, 0.6667, 0.2309], ["Ga", 0.8333, 0.1667, 0.2309], ["N", 0.1667, 0.6667, 0.2452], ["N", 0.3333, 1.0, 0.2452], ["N", 0.1667, 0.1667, 0.2452], ["N", 0.3333, 0.5, 0.2452], ["N", 0.5, 0.8333, 0.2452], ["N", 0.5, 0.3333, 0.2452], ["N", 0.6667, 0.6667, 0.2452], ["N", 0.8333, 1.0, 0.2452], ["N", 0.6667, 0.1667, 0.2452], ["N", 0.8333, 0.5, 0.2452], ["N", 0.0, 0.8333, 0.2452], ["N", 1.0, 0.3333, 0.2452], ["H", 0.3333, 1.0, 0.2678], ["H", 0.1667, 0.1667, 0.2678], ["H", 0.3333, 0.5, 0.2678], ["H", 0.5, 0.8333, 0.2678], ["H", 0.6667, 0.6667, 0.2678], ["H", 0.6667, 0.1667, 0.2678], ["H", 0.8333, 0.5, 0.2678], ["H", 0.0, 0.8333, 0.2678], ["H", 1.0, 0.3333, 0.2678], ["Sc", 0.2437, 0.5231, 0.8118], ["Lu", 0.1854, 0.1788, 0.9344], ["O", 0.4974, 0.823, 0.7179], ["O", 0.0444, 0.7694, 0.7826], ["O", 0.4768, 0.4884, 0.6672], ["O", 0.3058, 0.8248, 0.9055], ["Sc", 0.1641, 0.459, 0.7476], ["O", 0.6797, 0.8447, 0.9575], ["O", 0.5366, 0.2747, 0.7811], ["O", 0.4925, 0.1926, 0.9011], ["O", 0.3845, 0.9485, 0.7772], ["O", 0.1832, 0.3492, 0.9591], ["Sc", 0.3602, 0.5312, 0.9334], ["Lu", 0.5141, 0.5973, 0.8618], ["Sc", 0.4072, 0.2014, 0.8603], ["O", 0.8654, 0.3684, 0.909], ["O", 0.7988, 0.4937, 0.7873], ["O", 0.863, 0.9888, 0.8423], ["Lu", 0.7443, 0.8275, 0.8071], ["Lu", 0.692, 0.0184, 0.7572], ["O", 0.0184, 0.6711, 0.9109], ["Lu", 0.3243, 0.8107, 0.7398], ["O", 0.0577, 0.4559, 0.7912], ["Sc", 0.6058, 0.1783, 0.8124], ["O", 0.2166, 0.0908, 0.7849], ["O", 0.6909, 0.5131, 0.9072], ["Lu", 0.6518, 0.0015, 0.6891], ["Sc", 0.2569, 0.2636, 0.8075], ["Lu", 0.146, 0.9724, 0.6927], ["O", 0.3445, 0.4941, 0.7227], ["Sc", 0.0216, 0.1207, 0.7448], ["O", 0.4937, 0.3082, 0.7177], ["Lu", 0.3622, 0.1315, 0.7519], ["O", 0.814, 0.5261, 0.7258], ["O", 0.6092, 0.3271, 0.8419], ["O", 0.0593, 0.2005, 0.8986], ["O", 0.2973, 0.5582, 0.8565], ["O", 0.3501, 0.3621, 0.9093], ["O", 0.7052, 0.6335, 0.8387], ["Sc", 0.5086, 0.619, 0.7577], ["O", 0.4233, 0.4713, 0.7937], ["O", 0.1819, 0.0133, 0.9078], ["O", 0.185, 0.5153, 0.9096], ["O", 0.8762, 0.0327, 0.7798], ["Lu", 0.7086, 0.336, 0.7497], ["O", 0.021, 0.2933, 0.7243], ["O", 0.1364, 0.2845, 0.7741], ["O", 0.3369, 0.6644, 0.9605], ["O", 0.0193, 0.5055, 0.9606], ["O", 0.9732, 0.8565, 0.7248], ["Lu", 0.8176, 0.8364, 0.6938], ["Lu", 0.9317, 0.2242, 0.8066], ["O", 0.6609, 0.3503, 0.9596], ["Lu", 0.9941, 0.5908, 0.8088], ["O", 0.3217, 0.1597, 0.6669], ["O", 0.2069, 0.1135, 0.8437], ["Lu", 0.2038, 0.9323, 0.8147], ["Sc", 0.1893, 0.6799, 0.9377], ["Sc", 0.5179, 0.3515, 0.9313], ["O", 0.6707, 0.0644, 0.8977], ["O", 0.3262, 0.6426, 0.7734], ["Sc", 0.6882, 0.6968, 0.9309], ["Sc", 0.8801, 0.6875, 0.7543], ["O", 0.8224, 0.1519, 0.6623], ["Lu", 0.024, 0.9971, 0.8701], ["O", 0.0312, 0.8255, 0.848], ["Sc", 0.4716, 0.6574, 0.691], ["O", 0.6278, 0.139, 0.7219], ["Lu", 0.1786, 0.6611, 0.8723], ["Lu", 0.019, 0.8472, 0.9343], ["O", 0.9647, 0.5433, 0.8548], ["Lu", 0.8642, 0.6516, 0.8717], ["Sc", 0.3602, 0.0054, 0.9263], ["O", 0.6408, 0.8215, 0.6652], ["O", 0.3593, 0.1788, 0.9571], ["Sc", 0.1466, 0.6478, 0.6806], ["O", 0.3229, 0.9823, 0.7167], ["O", 0.149, 0.8147, 0.6641], ["O", 0.1554, 0.6191, 0.7234], ["O", 0.5563, 0.7776, 0.8368], ["O", 0.8402, 0.6839, 0.9597], ["O", 0.0258, 0.0137, 0.9601], ["Lu", 0.0033, 0.3246, 0.9303], ["O", 0.8087, 0.6679, 0.6651], ["O", 0.6237, 0.0038, 0.8098], ["Sc", 0.6216, 0.4744, 0.8062], ["O", 0.5053, 0.0075, 0.9574], ["O", 0.3192, 0.6575, 0.6643], ["O", 0.8603, 0.8177, 0.9015], ["O", 0.5857, 0.8113, 0.7756], ["O", 0.6323, 0.6575, 0.7163], ["O", 0.9987, 0.4717, 0.6636], ["Sc", 0.4417, 0.8301, 0.8044], ["Sc", 0.9894, 0.2986, 0.6817], ["O", 0.6415, 0.3242, 0.665], ["O", 0.3904, 0.3749, 0.8492], ["O", 0.1281, 0.3159, 0.8317], ["O", 0.8155, 0.0094, 0.7197], ["O", 0.9887, 0.9804, 0.6653], ["O", 0.42, 0.0535, 0.8359], ["O", 0.8376, 0.1673, 0.9588], ["O", 0.5011, 0.0154, 0.6627], ["O", 0.5254, 0.6638, 0.9062], ["O", 0.199, 0.1555, 0.7223], ["Lu", 0.7076, 0.2704, 0.8796], ["O", 0.2347, 0.7219, 0.8246], ["Sc", 0.3166, 0.3239, 0.6949], ["Sc", 0.2158, 0.3577, 0.8725], ["Lu", 0.6836, 0.9888, 0.8554], ["O", 0.1915, 0.847, 0.9593], ["O", 0.7009, 0.6565, 0.7767], ["Sc", 0.6704, 0.0101, 0.9391], ["Sc", 0.4925, 0.1587, 0.6885], ["Lu", 0.8451, 0.504, 0.9379], ["O", 0.7707, 0.2236, 0.7777], ["Lu", 0.667, 0.4987, 0.6919], ["O", 0.1658, 0.3188, 0.6655], ["O", 0.7787, 0.2081, 0.8421], ["O", 0.5178, 0.518, 0.9576]]}, "definitions": "The barrier for holes is the channel's valence edge less the insulator's, and that for electrons is the insulator's conduction edge less the channel's. By our own rule, the glass's valence edge passes over one filled level for every 20 anions, which in oxides usually puts it 0.2 to 0.7 eV under the highest, and with nitrogen can put it further. Its conduction edge passes over up to as many empty levels that are spread over fewer than ten atoms.", "notes_on_the_results": {"known_limit": "Against 12 measured cases on GaN and SiC, ten of this method's conduction edges were within about 0.8 eV, as often high as low. MgO's was about 3 eV too low, and that of an oxide of Al and Ti 1.5 eV too high. So a change in the barrier for electrons between insulators was no better than predicting none. "}, "run_times": ["r²SCAN and HSE06 on the channel's crystal (4 atoms): 11 s on 16 vCPUs (Intel Xeon).", "melt, quench and vibrations of the glass with PET-MAD, 6 runs (105 atoms): 1,645 to 2,265 s each on 4 vCPUs (AMD EPYC).", "r²SCAN relaxation of the glass in the DFT code, 6 runs (105 atoms): 235 to 772 s each on 16 vCPUs (AMD EPYC, Intel Xeon).", "levels of the glass in the DFT code, once with HSE06 and twice with dielectric-dependent PBE0, 6 runs (105 atoms): 438 to 767 s each on 16 vCPUs (AMD EPYC, Intel Xeon).", "melt and quench of the insulator on the channel with PET-MAD, 10 runs (287 atoms): 771 to 1,441 s each on 16 vCPUs (AMD EPYC, Intel Xeon).", "r²SCAN relaxation of the stack in the DFT code, 10 runs (377 atoms): 451 to 711 s each on 16 vCPUs (AMD EPYC, Intel Xeon)."]}